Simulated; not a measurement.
{"formula": "HgCd7Te8", "space_group": "F-43m", "property": "point defect", "of": {"defect": "Yb on Hg's site"}, "method": {"name": "r²SCAN+rVV10 supercell at one k-point, searched from several starting structures in PBEsol, corrected for its size, and set against HSE06's band edges", "program": "VASP 6.6.1, with our DFT code for the band edges and the permittivity, and pydefect 0.10.1 for the correction", "known_error": "Levels of a 4f shell weren't checked against measurement, but in r²SCAN Eu's lay 1.1 and 2.9 eV nearer the valence band, in two crystals, than an empirical model of spectra puts them; formation energies were 0.5 eV off for Schottky and Frenkel pairs, nearly all in halides, and a like calculation of neutral oxygen vacancies was 0.8 eV off."}, "notes": ["Charges from +2 to −2 were calculated, in a supercell of 64 atoms whose images lie 13.0 Å apart. There, at one mean-value k-point, away from Γ, VASP relaxed 15 defect structures with PBEsol, and then, with r²SCAN+rVV10, the best at each charge that the defect held. A relaxation stops, often at its first step in the second functional, once it is predicted to gain under 4 meV more in the first or 8 meV in the second, and that gain is counted. One that runs out of steps may have up to 50 meV left. The size correction (after Kumagai and Oba) uses a static permittivity of 11.7.", "An electron that might trap itself beside it wasn't sought. Only the nearest neighbours are listed, so longer bonds may be left out.", "The remaining notes are on the crystal's structure and ground state.", "Without spin–orbit coupling, a narrow gap in r²SCAN+rVV10 of a compound of Sb, Te, Hg or Tl can be too wide as well as too narrow.", "With spin–orbit coupling a gap in r²SCAN+rVV10 is usually too narrow, so it needn't be nearer the real one than the gap without."], "caution": "Some of these results are doubtful; see the notes after them.", "values": {"stable_charges": null, "transition_levels": null, "formation_energy_with_fermi_level_at_valence_band_top_eV": null, "formation_energy_with_fermi_level_in_mid_gap_eV": null}, "structure": {"cell": {"a": 13.037}, "sites": [["Hg", "4a", 0, 0, 0], ["Cd", "4b", 0.5, 0.5, 0.5], ["Cd", "24g", 0.0003, 0.25, 0.25], ["Te", "16e", 0.375, 0.375, 0.375], ["Te", "16e", 0.8747, 0.8747, 0.8747]], "relaxed_in": "r²SCAN+rVV10", "starting_structure": "an ordered model of a disordered alloy, made by putting other elements into a structure from the Materials Project or the Crystallography Open Database and relaxing it with the learned potential PET-OMat"}, "ground_state": {"method": "r²SCAN+rVV10", "program": "our DFT code", "energy_above_hull_meV_per_atom": 2, "magnetic_order": "none"}, "notes_on_the_results": {"notes": ["The band edges are HSE06's, by our DFT code, 1.3 eV apart. Aligned by the mean electrostatic potential, HSE06's valence-band top lies 0.22 eV below r²SCAN+rVV10's, and its conduction-band bottom 0.21 eV above r²SCAN+rVV10's, whose gap is 0.85 eV with the supercell's settings. These values leave out spin–orbit coupling, which narrows the ground state's gap by 0.25 eV. Unless it is said below, a deep level stays put while those edges move, so its depth changes by that edge's shift.", "The defect's levels aren't settled, since at a charge of +2, +1, −1 and −2 a run didn't finish or didn't settle.", "The study goes on without counting those runs of the defect, so none of the numbers below is settled. That leaves no calculated state at a charge of +2, −1 and −2, though one there may be stable. It may lie far lower, so any formation energy below may be far too high, and any charge beyond those that were calculated is a guess. As the Fermi level rises through the gap, the defect's charge goes from +1 to 0. (+1/0) isn't settled: at a charge of 0, a further electron may well be held like the one before it, but this method can't show by how much. It isn't known whether the defect can turn negative.", "At a charge of 0, it has 4 Te at 2.96 to 2.99 Å, where Hg had 4 Te at 2.83 Å. At a charge of +1 the defect has the trapped hole. 100% of its orbital is on one Yb. The Yb's 4 bonds to Te, of 2.96 to 2.99 Å, change by between −0.03 and +0.05 Å.", "Formation energy, not settled: 0.23 eV with the Fermi level in mid-gap (−0.41 eV at the valence-band top and 0.86 eV or less at the conduction-band bottom), under the conditions of growth that favour the defect most, with chemical potentials, counted from the elements at 0 K, of −3.47 eV for Yb and 0.00 eV for Hg, in equilibrium with elemental Hg, solid HgTe from the Materials Project and solid Yb₅Te₆ from our own calculations. Where the energy is below zero, the defect would form until it had moved the Fermi level. These energies put the crystal 2 meV per atom above its competing phases of other formulas, which is within the functional's error, so it is taken as level with them, which narrows the chemical potentials' range or fixes them.", "At a charge of +2, +1, 0, −1 and −2 at least one starting structure didn't settle, or rearranged the whole cell, and is left out. Where Yb has a partly filled d or f shell, its levels are less sure, since r²SCAN misplaces such a shell. Spin–orbit coupling is left out, though it is strong in the f shell of Yb. Not every starting structure settled in the search for a distortion that traps a hole at a charge of 0, so a lower state at a charge of +1 may have been missed.", "The remaining notes are on the crystal's structure and ground state.", "The ground state's band edges weren't searched for again with spin–orbit coupling, so its gap with that may be too wide."]}, "run_times": {"this_property": ["Our DFT code, r²SCAN single point, 2 runs (16 atoms): 5 s (16 k-points) and 16 s (4×4×4 k-mesh) on 4 vCPUs (AMD EPYC).", "Our DFT code, r²SCAN single point with band energies (16 atoms, 4×4×4 k-mesh, bands at 20 k-points): 15 s on 16 vCPUs (AMD EPYC).", "Our DFT code, r²SCAN single point with band energies, 2 runs (16 atoms, 4×4×4 k-mesh): 23 s (bands at 2 k-points) and 26 s (bands at 4 k-points) on 4 vCPUs (AMD EPYC).", "Our DFT code, HSE06 single point with band energies (16 atoms, 3×3×3 k-mesh, bands at 1 k-point): 93 s on 16 vCPUs (AMD EPYC).", "Our DFT code, r²SCAN DFPT Γ-point phonons, permittivity and Born charges with their ground state (16 atoms, 4×4×4 k-mesh, further k-points of its own for the field's response): 3.0 min on 16 vCPUs (AMD EPYC).", "pydefect, finite-size charge corrections, 7 runs: 2 to 3 s each on 4 vCPUs, summing to 17 s.", "Its runs, timed or not, include those on the perfect crystal, and any on an element, but not those behind its hull of competing phases."]}}